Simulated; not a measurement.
{"formula": "La2BiO2", "space_group": "I4/mmm", "property": "optical response and colour of a metal", "method": {"name": "r²SCAN", "program": "dft", "known_error": "In our tests on 21 metals, its reflectance near 633 nm missed the measured one by 4 percentage points in the median, but by 19 to 28 in copper, TiN and AuAl₂, and in an earlier test by 38 in VN."}, "notes": ["The spectrum is that of independent particles, without local fields or spin–orbit coupling. The free electrons' damping isn't calculated, but taken as 0.1 eV. The transitions between bands are smeared by 0.1 eV, and their lifetimes, which would smooth peaks and dips, are left out.", "A reflectance is a flat surface's at normal incidence, and the colour is that of its mirror reflection in daylight. They and ε are means over polarisations. The film is free-standing and has that mean ε, and the sunlight is AM1.5G. The sphere is far smaller than the wavelength, and a value for a range is a mean over photon energy. The dip is the lowest clear local minimum from 390 to 750 nm, and its place is only rough.", "r²SCAN misplaces the f levels of La, so the transitions from or to them are unreliable.", "The lowest plasmon is taken as the first energy at which ε₁ rises through zero with an ε₂ under 2, or under 5 if that zero is sharp. The strongest peak of energy loss can lie far higher."], "structure": {"cell": {"a": 4.078, "c": 14.244}, "sites": [["La", "4e", 0, 0, 0.3352], ["Bi", "2a", 0, 0, 0], ["O", "4d", 0, 0.5, 0.25]], "relaxed_in": "r²SCAN", "starting_structure": "a calculated one from the Materials Project"}, "values": {"unscreened_plasma_energy_of_free_electrons_eV": 4.14, "least_unscreened_plasma_energy_over_polarisations_eV": 0.16, "polarisation_of_plasmon_and_onset": "across c", "lowest_plasmon_eV": 2.02, "interband_onset_eV": null, "width_of_clear_window_above_plasmon_eV": 0.61, "reflectance_percent": {"450 nm": 20, "550 nm": 11, "633 nm": 40, "650 nm": 50}, "permittivity_at_633_nm": {"ε1": 2.6, "ε2": 0.33}, "dip_in_reflectance": {"wavelength_nm": 580, "reflectance_percent": 9}, "interband_ε2": {"0.5 eV": 1.2, "0.75 eV": 0.33, "1 eV": 0.13, "1.25 eV": 0.11, "1.5 eV": 0.14, "2 eV": 0.11, "3 eV": 2.9, "5 eV": 5.6}, "colour_CIELAB": {"L*": 45, "a*": 27, "b*": -11, "C*": 29}, "sunlight_absorbed_by_an_opaque_piece_percent": 52, "daylight_through_a_10_nm_film_percent": 92, "width_of_hyperbolic_range_eV": 1.66, "absorption_of_a_small_sphere_in_water_um2_per_um3": {"400 to 700 nm": 6.2, "700 to 1350 nm": 28}, "mean_interband_ε2_from_800_to_2500_nm": 0.27}, "ground_state": {"method": "r²SCAN", "program": "dft", "energy_above_hull_meV_per_atom": 0, "magnetic_order": "none"}, "notes_on_the_results": {"notes": ["The free electrons' plasma energy is 4.14 eV (5.1 across c and 0.2 along c). The plasmon is given for light polarised across c, where the crystal conducts best. With the transitions between bands, the lowest plasmon lies at 2.02 eV, where that polarisation's ε₁ rises through zero and ε₂, with the free electrons' part, is 0.44. By axis, the lowest plasmons are: 2.02 eV across c and none under 8 eV (a zero at 4.06 eV is too damped) along c.", "Up to 8 eV, the mean ε₂ of the transitions between bands has local peaks of 11 at 3.8 eV and 5.5 at 6.2 eV. For light polarised across c, the ε₂ of the transitions between bands is already over 1 at 0.3 eV, the lowest energy that is looked at, so no onset is given. But it falls under 1 higher up. Counting only energies below 5 eV, it stays there longest from 0.60 eV, and that stretch ends at 2.63 eV. It stays under 1 from the plasmon up to 2.63 eV, which is a clear window of 0.61 eV.", "At 633 nm, by axis, ε is −0.52 + 0.46i across c and 8.9 + 0.08i along c. Depending on the polarisation, it reflects 48% across c and 25% along c, a contrast of 23 points.", "Between 0.5 and 5 eV, a small sphere of it in water absorbs with its most prominent peak at 1.67 eV, where its cross-section for each volume is 173 μm² per μm³ and ε is −3.5 + 0.69i for the polarisation that absorbs most. The sphere's plasmon needs ε₁ near −3.5 and a small ε₂.", "From 0.3 eV, the lowest energy that is looked at, to 1.96 eV the crystal is hyperbolic: ε₁ is negative for one polarisation and positive for another, and in both larger in size than ε₂. The loss matters least at 1.16 eV, where ε is −14 + 1.8i across c and 7.8 + 0.04i along c. Its upper end is set by the negative ε₁, where ε is −0.42 + 0.46i across c."]}, "run_times": {"this_property": ["r²SCAN single point with independent-particle optics (5 atoms, 512 k-points, 58 empty bands): 12 min on 4 vCPUs (AMD EPYC)."]}}